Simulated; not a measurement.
{"formula": "Cr2Zn9Ga3", "space_group": "P-3m1", "property": "relaxed structure and formation energy", "method": {"name": "r²SCAN", "program": "dft", "known_error": "On magnetic metals in our tests, it missed measured formation enthalpies by 0.08 eV per atom and volumes by 2% on average. Its competing phases and elements may have used any of our builds. Put on one zero, their energies agreed within 0.13 meV per atom in nine of ten, but about one magnetic run in fifty ended in another state."}, "notes": ["A learned potential took the relaxation's first steps, and DFT finished it. No distortion of lower symmetry was looked for, except any that an order of spins or orbitals brings, so the crystal may be unstable against one.", "The hull is built from a list of measured and predicted phases of these elements, in the same method. Most of those were relaxed by a learned potential and then loosely by DFT, which in a few left the potential's cell as it was.", "In our tests the cohesive energies of 22 transition metals missed by 0.4 eV per atom on average, and a compound carries its elements' errors in proportion.", "The states at the Fermi level are averaged over about 0.1 eV.", "A label such as Zn1 counts that element's sites, in the structure's order.", "Our list of phases has no other structure of this formula, so none was compared.", "r²SCAN puts the magnetic metals Cr, Fe and Co too low in energy beside many of their compounds, so one that has been made can seem unstable, most of all where that element is among its competing phases. In our tests, the formation energies of CoSb, Co₂P, Zr₂Co, HfCo₂, FeGe, FeSi and Cr₃Si lay about 0.1 to 0.2 eV per atom above measured ones, but those of Pt's alloys with Cr or Fe (CrPt₃, FePt, FePt₃ and Fe₃Pt) lay about as far below.", "r²SCAN can give a metal moments that are too large, or that the real one lacks, and can choose the wrong order."], "values": {"formation_energy_eV_per_atom": -0.005, "energy_above_hull_meV_per_atom": 54, "cohesive_energy_eV_per_atom": 2.06, "band_gap_eV": 0.0, "states_at_fermi_level_per_eV_per_atom": 0.44, "unenhanced_sommerfeld_coefficient_mJ_per_K2_per_mol_of_atoms": 1.05, "density_g_per_cm3": 6.96, "volume_Å3_per_atom": 15.37, "magnetic_order": "antiferromagnetic", "kind_of_order_is_decided_in_this_method": true, "net_moment_μB_per_formula_unit": 0.0, "dimensions_of_bonding": 3, "is_polar": false, "nearest_neighbours_Å": {"Cr–Ga": 2.57, "Zn–Zn": 2.58}, "neighbours": {"Cr": "3 Ga at 2.57 Å and 9 Zn (6 at 2.70 and 3 at 2.72 Å) [anticuboctahedron]", "Zn1": "8 Zn (4 at 2.62 and 4 at 2.69 Å) and 2 Cr at 2.72 Å", "Zn2": "6 Zn (2 at 2.58, 2 at 2.62 and 2 at 2.81 Å), 2 Cr at 2.70 Å and 2 Ga at 2.71 Å", "Ga": "2 Cr at 2.57 Å, 4 Ga at 2.69 Å and 4 Zn at 2.71 Å"}, "lowest_mixture_of_other_formulas": [{"formula": "Zn", "share_of_atoms": 0.464}, {"formula": "CrGa4", "space_group": "Im-3m", "share_of_atoms": 0.268, "formation_energy_eV_per_atom": -0.105, "structure_is_from": "the Materials Project"}, {"formula": "CrZn2", "space_group": "P6_3/mmc", "share_of_atoms": 0.268, "formation_energy_eV_per_atom": -0.114, "structure_is_by_analogy": true}], "energy_above_that_mixture_meV_per_atom": 54}, "structure": {"cell": {"a": 5.389, "c": 8.556}, "sites": [["Cr", "2d", "1/3", "2/3", 0.2602], ["Zn", "3e", 0.5, 0, 0], ["Zn", "6i", 0.1597, 0.8403, 0.7565], ["Ga", "3f", 0.5, 0, 0.5]], "relaxed_in": "r²SCAN", "before_relaxation": {"source": "a guess, made by putting other elements into another crystal's structure, and relaxing or resizing it with learned potentials", "space_group": "P-3m1", "cell": {"a": 5.392, "c": 8.571}, "sites": [["Cr", "2d", "1/3", "2/3", 0.2613], ["Zn", "3e", 0.5, 0, 0], ["Zn", "6i", 0.1598, 0.8402, 0.757], ["Ga", "3f", 0.5, 0, 0.5]]}}, "notes_on_the_results": {"notes": ["The formation energy is relative to antiferromagnetic bcc Cr, hcp Zn and α-Ga.", "The relaxed crystal is itself among the listed phases, one built by analogy with a form of Mo₂Zn₉Ga₃."]}, "run_times": {"relaxation_and_ground_state": ["The learned potential PET-OMat, first guess at the structure, which DFT may not use (14 atoms): 9 s on 4 vCPUs (AMD EPYC).", "r²SCAN single point, 4 runs (14 atoms): from 12 s (288 k-points, light settings) to 30 s (75 k-points, spin-polarised) on 4 vCPUs (AMD EPYC), summing to 96 s.", "r²SCAN single point, 8 runs (spin-polarised): from 6 s (14 atoms, 240 k-points, light settings) to 21 s (14 atoms, 450 k-points) on 16 vCPUs, summing to 1.9 min.", "r²SCAN relaxation, 5 runs (14 atoms, 240 k-points): from 11 s (6 steps) to 42 s (spin-polarised, 11 steps) on 16 vCPUs (AMD EPYC), summing to 2.0 min.", "r²SCAN single point with band energies (14 atoms, 450 k-points, bands at 141 k-points, spin-polarised): 45 s on 16 vCPUs (AMD EPYC).", "Together these used 81 vCPU-minutes."]}}